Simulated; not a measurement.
{"material": "amorphous SiO₂/largely crystalline HfO₂ with an oxide layer of 75% P and 25% Ta", "family": "dipole layers between amorphous silica and largely crystalline hafnia", "design": {"dopant": "Ta", "codopant": "P", "share": 75}, "added_cations_1e14_per_cm2": {"P": 5.44, "Ta": 1.81}, "method": "Learned potentials made this structure. NEP89 quenched the two films, and PET-MAD relaxed them, and then, with every mass set to 25 u, melted the middle of the stack at 5000 K, held it at 3200 K for 4.5 ps, cooled it to 1400 K in 9 ps and then to 100 K, and relaxed it. r²SCAN at 500 eV (PAW, Γ point, dipole correction) then relaxed it for up to 12 steps, towards 0.12 eV/Å. Atoms tagged 0 stayed where the potentials put them, and those tagged 2 moved as one body. The undoped stacks' and crystalline oxides' values were calculated beforehand in the DFT code, with the same PAW files. A threshold shift is the vacuum step of a blank, which is the same stack with a layer of HfO₂, less this stack's. In trials with P alone, no chain of bonds joined the silica to the hafnia in 3 of 16 cells. The shift of such a cell is that of two separate faces with the oxide between them, and not of a bonded gate stack.", "check_against_measurements": "This method missed its check: for six elements, differences between mean shifts were 0.32 V off, where 0.25 was allowed and predicting no change gives 0.44. That supports a large change's direction, and not its size. The other quantities are unchecked.", "limits": "There is no silicon channel, gate metal or fixed charge, and the layer was put at the interface by hand. The potentials have no explicit long-range electrostatics. PET-MAD's energies favour large dipoles more than r²SCAN's do, so it probably exaggerates differences between layers. The slab's free faces can set its gap. The melt's height is fixed by an assumed volume for each oxide, which the added thickness mostly repeats.", "note": "This is one small glass. Its step scatters from glass to glass by 0.6 to 1.2 V, depending on the layer, so only the mean of many is a prediction. A state's shares are as the DFT code divides it among the atoms, and another division would give other shares.", "zero_of_the_shifts": "The blank only adds HfO₂ to HfO₂, which should shift nothing, yet its vacuum step lies 0.26 ± 0.05 V from that of the stack with no layer, for an unknown cause. So the zero of these shifts is unsure by about that much, and those from the blank were mostly more negative than the measured ones.", "r2SCAN": {"vacuum_step_hafnia_less_silica_eV": -0.058, "slab_gap_eV": 3.417, "highest_filled_state_shares": {"O": 0.95, "Si": 0.0, "Hf": 0.05, "Ta": 0.0, "P": 0.0}, "lowest_empty_state_shares": {"O": 0.35, "Si": 0.0, "Hf": 0.07, "Ta": 0.56, "P": 0.02}, "threshold_shift_V": -1.293, "largest_force_left_eV_per_angstrom": 1.43, "dopants": {"P": {"effective_coordination_number": 3.95, "oxygen_bond_angstrom": 1.532, "share_of_its_oxygens_on_Si": 0.22, "share_of_its_oxygens_on_Hf": 0.61}, "Ta": {"effective_coordination_number": 5.06, "oxygen_bond_angstrom": 1.937, "share_of_its_oxygens_on_Si": 0.1, "share_of_its_oxygens_on_Hf": 0.5}}, "Si_O_Si_bridges": 43, "oxygens_on_one_Si": 10, "O_O_bonds": 0}, "structure_from_the_learned_potentials": {"cell_angstrom": [10.5, 10.5, 30.0], "elements": "O O O O Si O O Si O Si O Si O O O O O Si Si O O Si Si Si O Si O O O Si O O O Si Si O O O Si O Si O O Si O Si O O Si O O O O O Si O O O O O O Si O Si Si O O O Si O O Si O O Hf O O O O O Hf O Hf Hf O O O Hf Hf O Hf Hf O O Hf Hf O O O O O O O O O Hf O O Hf Hf O O O O O O O Hf O O O Hf Hf Hf O Hf Hf O O O Hf O O O Hf O O O Hf O Hf O Hf O O O O O O O O O Ta O O O P P O O P P P O O O O Ta P O O O", "tags": "1110101011001110101010100111111101010000011100000000000110011100111100011122121222121121222221111111221212212122121121211121112222122112211121221111111111111111111111111111", "positions_angstrom": [[2.885, 5.511, 11.695], [7.795, 7.908, 9.998], [7.645, 2.714, 12.466], [5.884, 2.443, 5.548], [10.377, 2.268, 11.204], [0.564, 1.267, 5.463], [5.362, 2.681, 14.182], [8.22, 1.629, 8.348], [9.047, 5.864, 8.976], [3.058, 6.079, 10.19], [4.979, 0.571, 7.314], [3.121, 4.092, 7.731], [9.257, 6.842, 14.066], [0.596, 9.356, 9.964], [0.956, 9.758, 12.716], [8.508, 2.124, 5.309], [9.37, 8.746, 11.946], [9.2, 8.319, 5.926], [1.653, 8.46, 9.058], [8.0, 7.351, 5.32], [5.415, 0.502, 10.022], [5.835, 0.018, 8.567], [8.41, 7.537, 11.458], [1.862, 1.843, 8.826], [3.276, 1.653, 5.68], [4.402, 8.074, 8.947], [8.045, 2.062, 9.913], [3.236, 4.872, 9.149], [9.935, 3.782, 10.791], [2.367, 5.907, 13.158], [7.469, 4.535, 10.549], [1.758, 6.981, 9.77], [7.012, 6.582, 7.597], [8.993, 5.048, 10.368], [3.934, 6.487, 6.218], [3.155, 9.096, 9.204], [9.583, 1.3, 7.545], [5.411, 6.386, 5.524], [4.66, 1.943, 6.498], [0.157, 7.94, 5.276], [6.974, 6.236, 5.995], [9.731, 0.788, 11.454], [3.191, 1.864, 9.809], [7.14, 3.003, 10.96], [1.915, 0.639, 7.734], [9.534, 1.0, 5.942], [1.792, 3.168, 7.863], [2.84, 7.321, 5.359], [8.152, 7.243, 8.557], [7.395, 0.229, 8.16], [2.162, 9.77, 5.473], [4.149, 7.168, 7.66], [7.429, 4.682, 5.677], [3.195, 5.057, 6.443], [1.643, 8.293, 5.856], [4.221, 1.135, 12.237], [4.392, 7.03, 10.194], [9.048, 9.944, 5.675], [7.467, 2.858, 7.59], [9.323, 6.21, 11.449], [5.525, 2.896, 10.793], [4.164, 1.698, 13.757], [4.41, 3.12, 7.587], [1.981, 0.748, 6.089], [4.507, 1.633, 10.718], [0.71, 1.845, 9.902], [5.726, 8.908, 8.65], [0.613, 2.501, 12.695], [7.337, 3.072, 5.982], [9.196, 7.953, 7.529], [1.437, 8.235, 7.453], [0.013, 9.855, 11.426], [4.063, 1.726, 17.452], [7.026, 5.773, 20.896], [2.182, 0.504, 24.296], [0.429, 6.903, 24.72], [3.722, 0.562, 20.953], [2.185, 9.751, 22.711], [7.398, 5.134, 14.02], [5.682, 9.758, 22.708], [9.181, 0.506, 24.294], [5.682, 7.231, 22.909], [9.227, 8.73, 20.371], [5.682, 0.508, 24.292], [10.259, 3.42, 20.772], [0.452, 8.036, 15.981], [5.682, 1.981, 22.902], [5.707, 4.134, 20.562], [7.433, 8.345, 23.192], [7.432, 4.463, 24.665], [5.681, 5.758, 24.297], [0.433, 3.091, 23.194], [3.933, 4.462, 24.668], [0.656, 8.768, 21.041], [8.889, 5.058, 20.644], [7.225, 3.061, 14.42], [7.904, 0.319, 20.641], [1.676, 0.08, 16.319], [4.615, 9.098, 16.8], [5.548, 2.063, 19.681], [0.432, 4.461, 24.665], [9.182, 7.226, 22.899], [9.598, 6.775, 20.202], [7.435, 6.905, 24.719], [7.364, 8.316, 21.116], [7.433, 3.095, 23.191], [2.182, 7.224, 22.906], [9.456, 8.97, 18.467], [3.931, 8.343, 23.196], [0.405, 10.176, 17.952], [7.432, 9.713, 24.667], [0.43, 9.71, 24.662], [2.024, 3.075, 18.586], [2.182, 1.974, 22.904], [2.574, 0.033, 18.737], [3.888, 8.147, 21.043], [3.93, 6.904, 24.724], [9.12, 1.854, 20.269], [9.183, 1.977, 22.904], [7.346, 9.688, 16.429], [3.894, 3.334, 21.046], [1.335, 3.935, 17.075], [3.931, 3.094, 23.194], [0.079, 8.425, 13.987], [4.889, 5.648, 19.607], [2.513, 9.476, 20.573], [2.181, 5.754, 24.297], [5.681, 4.509, 22.71], [3.931, 1.654, 24.72], [3.933, 9.712, 24.669], [3.504, 1.993, 19.507], [7.431, 1.655, 24.717], [9.179, 9.754, 22.709], [9.083, 9.64, 14.628], [5.909, 0.272, 20.712], [9.183, 4.504, 22.708], [0.432, 1.652, 24.723], [8.346, 2.197, 18.435], [5.764, 7.36, 20.19], [8.062, 4.624, 18.702], [9.182, 5.757, 24.291], [9.52, 0.505, 16.663], [0.433, 8.34, 23.191], [2.184, 4.503, 22.712], [3.137, 4.71, 16.273], [1.601, 8.28, 18.149], [5.049, 6.422, 16.24], [5.525, 9.383, 19.493], [2.89, 2.749, 13.639], [3.669, 5.952, 14.191], [1.534, 7.219, 13.339], [7.554, 3.189, 21.089], [6.201, 8.12, 16.692], [0.976, 2.863, 15.226], [7.786, 1.214, 15.007], [2.73, 7.197, 16.159], [8.456, 0.025, 15.703], [1.434, 3.153, 13.828], [9.89, 3.724, 17.26], [7.058, 7.406, 15.071], [8.424, 3.539, 17.692], [7.758, 6.602, 13.982], [3.695, 6.008, 15.759], [7.565, 3.572, 16.422], [7.272, 7.264, 12.614], [6.673, 7.411, 18.254], [1.366, 4.684, 13.629], [3.465, 0.173, 16.732], [1.361, 7.343, 16.995], [0.096, 0.648, 19.645], [0.961, 5.94, 17.375], [3.95, 0.574, 14.869]]}, "structure_after_r2SCAN": {"cell_angstrom": [10.5, 10.5, 30.0], "elements": "O O O O Si O O Si O Si O Si O O O O O Si Si O O Si Si Si O Si O O O Si O O O Si Si O O O Si O Si O O Si O Si O O Si O O O O O Si O O O O O O Si O Si Si O O O Si O O Si O O Hf O O O O O Hf O Hf Hf O O O Hf Hf O Hf Hf O O Hf Hf O O O O O O O O O Hf O O Hf Hf O O O O O O O Hf O O O Hf Hf Hf O Hf Hf O O O Hf O O O Hf O O O Hf O Hf O Hf O O O O O O O O O Ta O O O P P O O P P P O O O O Ta P O O O", "tags": "1110101011001110101010100111111101010000011100000000000110011100111100011122121222121121222221111111221212212122121121211121112222122112211121221111111111111111111111111111", "positions_angstrom": [[2.69, 5.589, 11.71], [7.753, 7.881, 9.987], [7.518, 2.869, 12.337], [5.884, 2.443, 5.548], [10.207, 2.258, 11.085], [0.564, 1.267, 5.463], [5.018, 2.872, 14.004], [8.22, 1.629, 8.348], [9.116, 5.92, 8.946], [2.981, 6.082, 10.201], [4.979, 0.571, 7.314], [3.121, 4.092, 7.731], [9.028, 6.996, 14.112], [0.584, 9.363, 9.962], [0.831, 9.871, 12.74], [8.508, 2.124, 5.309], [9.31, 8.753, 11.899], [9.2, 8.319, 5.926], [1.624, 8.472, 9.061], [8.0, 7.351, 5.32], [5.478, 0.541, 10.008], [5.835, 0.018, 8.567], [8.33, 7.554, 11.49], [1.862, 1.843, 8.826], [3.276, 1.653, 5.68], [4.375, 8.064, 8.964], [8.049, 2.113, 9.893], [3.193, 4.867, 9.164], [9.881, 3.806, 10.664], [2.076, 5.978, 13.146], [7.418, 4.616, 10.353], [1.708, 6.983, 9.731], [7.012, 6.582, 7.597], [8.965, 5.096, 10.319], [3.934, 6.487, 6.218], [3.133, 9.092, 9.209], [9.583, 1.3, 7.545], [5.411, 6.386, 5.524], [4.66, 1.943, 6.498], [0.157, 7.94, 5.276], [6.974, 6.236, 5.995], [9.618, 0.752, 11.299], [3.21, 1.85, 9.73], [7.071, 3.118, 10.821], [1.915, 0.639, 7.734], [9.534, 1.0, 5.942], [1.792, 3.168, 7.863], [2.84, 7.321, 5.359], [8.152, 7.243, 8.557], [7.395, 0.229, 8.16], [2.162, 9.77, 5.473], [4.149, 7.168, 7.66], [7.429, 4.682, 5.677], [3.195, 5.057, 6.443], [1.643, 8.293, 5.856], [4.252, 1.165, 12.101], [4.332, 7.011, 10.201], [9.048, 9.944, 5.675], [7.467, 2.858, 7.59], [9.202, 6.192, 11.478], [5.473, 2.986, 10.602], [3.883, 1.874, 13.479], [4.41, 3.12, 7.587], [1.981, 0.748, 6.089], [4.529, 1.677, 10.608], [0.724, 1.871, 9.915], [5.693, 8.913, 8.668], [0.243, 2.53, 12.645], [7.337, 3.072, 5.982], [9.196, 7.953, 7.529], [1.437, 8.235, 7.453], [-0.061, 9.848, 11.419], [3.598, 1.511, 16.989], [6.604, 5.512, 20.375], [1.714, 0.29, 23.752], [-0.039, 6.689, 24.176], [3.323, 0.125, 20.255], [1.717, 9.537, 22.168], [7.163, 5.283, 14.005], [5.214, 9.544, 22.164], [8.713, 0.291, 23.75], [5.214, 7.017, 22.365], [8.732, 8.708, 19.911], [5.214, 0.294, 23.748], [9.912, 3.185, 20.37], [-0.089, 7.687, 16.136], [5.214, 1.767, 22.358], [5.28, 3.777, 20.067], [6.965, 8.131, 22.648], [6.964, 4.248, 24.121], [5.214, 5.543, 23.753], [-0.035, 2.876, 22.65], [3.465, 4.248, 24.124], [0.146, 8.494, 20.6], [8.54, 4.948, 20.175], [6.904, 3.207, 14.231], [7.4, 0.142, 20.046], [1.148, -0.624, 15.592], [4.147, 9.132, 16.185], [5.164, 1.662, 19.216], [-0.036, 4.246, 24.121], [8.714, 7.012, 22.355], [9.031, 6.734, 19.767], [6.967, 6.691, 24.175], [6.745, 8.262, 20.531], [6.965, 2.881, 22.647], [1.714, 7.009, 22.362], [8.908, 8.848, 17.978], [3.463, 8.129, 22.652], [-0.101, 9.94, 17.476], [6.964, 9.498, 24.123], [-0.038, 9.496, 24.118], [1.459, 2.674, 18.275], [1.714, 1.759, 22.36], [1.967, -0.145, 18.085], [3.564, 7.976, 20.397], [3.462, 6.689, 24.18], [8.735, 1.665, 19.894], [8.715, 1.762, 22.36], [6.936, 9.911, 16.232], [3.462, 3.029, 20.501], [1.109, 3.781, 16.826], [3.463, 2.88, 22.65], [0.006, 8.651, 14.164], [4.499, 5.251, 19.018], [1.958, 9.1, 19.965], [1.714, 5.54, 23.753], [5.213, 4.295, 22.166], [3.463, 1.439, 24.176], [3.465, 9.498, 24.125], [3.1, 1.669, 18.986], [6.963, 1.441, 24.173], [8.712, 9.54, 22.165], [8.684, 9.611, 14.414], [5.461, -0.274, 20.029], [8.715, 4.289, 22.164], [-0.036, 1.438, 24.179], [8.213, 2.191, 18.024], [5.396, 6.929, 19.581], [8.166, 4.627, 18.198], [8.714, 5.542, 23.747], [9.213, 0.562, 16.316], [-0.035, 8.126, 22.647], [1.716, 4.288, 22.168], [2.93, 4.66, 16.245], [1.207, 8.016, 18.219], [4.663, 6.564, 16.284], [5.232, 9.046, 18.399], [2.662, 2.895, 13.016], [3.347, 6.001, 14.207], [1.22, 7.269, 13.349], [7.157, 2.992, 20.536], [5.867, 8.299, 16.693], [1.181, 2.665, 15.021], [7.474, 1.304, 14.67], [2.269, 7.076, 16.191], [8.072, 0.104, 15.399], [1.266, 3.161, 13.592], [9.623, 3.573, 16.462], [6.719, 7.556, 15.034], [8.285, 3.486, 17.215], [7.541, 6.77, 14.012], [3.377, 6.027, 15.772], [7.135, 3.54, 16.194], [7.123, 7.367, 12.577], [6.585, 7.052, 17.884], [1.093, 4.699, 13.583], [2.936, 0.0, 16.166], [0.918, 7.072, 17.068], [-0.432, 0.22, 19.314], [0.692, 5.647, 17.524], [3.391, 0.781, 14.472]]}, "run_times": ["melt and quench of 2 cells with the learned potential PET-MAD, 64 runs (172 atoms): 2,113 to 5,304 s each on 4 vCPUs (AMD EPYC, Intel Xeon).", "r²SCAN relaxation, 128 runs (172 atoms): 117 to 1,075 s each on 16 vCPUs (AMD EPYC, Intel Xeon).", "HSE06 single point, 4 runs (172 atoms): 440 to 732 s each on 16 vCPUs (AMD EPYC, Intel Xeon)."]}